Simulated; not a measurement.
{"film": "amorphous In–Ga oxide (In:Ga = 1:2)", "defect": "none", "method": "Plane-wave PAW DFT in VASP 6.6.1, with the potentials In_d, Ga_d_GW, Zn, O and H, at 450 eV, in a periodic amorphous cell of about 72 metal atoms, made self-consistent at the one k-point (¼, ¼, ¼). Each run begins with a rough one in PBEsol, which in a charged cell gives a BRMIX warning, as it starts from neutral atoms. Every run is a single point at a structure that r²SCAN relaxed in our DFT code, in a cell that a learned potential had quenched. r²SCAN and LAK are meta-GGAs, and HSE06 is a screened hybrid. A shift is a core electron's binding energy, as XPS sees it, less its element's mean in the perfect cell. An initial-state shift has no hole, and is that of the depth of r²SCAN's 1s level, for the metals too. A shift with the hole comes from the cost in total energy of taking an electron from one atom's O 1s, In 3d, Ga 2p or Zn 2p shell and out of the cell, while the valence electrons relax, without spin, and the atoms and the other core electrons are held. That cost less the 1s level's depth is set against its mean over eight O, or two atoms of that metal, drawn at random from the perfect cell, and the difference is added to the initial-state shift. So a cell's drawn atoms of one element have the same mean shift in every method, and the methods' agreement on the metals is partly by construction. The crystals were relaxed in r²SCAN in VASP, and then run likewise. In, Ga and Zn count as bonded to O within 2.65, 2.35 and 2.5 Å, and to H within 2.45, 2.2 and 2.25, and H to O within 1.3.", "film's_making": "The film is modelled by 8 cubic, periodic and stoichiometric cells of 180 atoms, with no surface and no hydrogen of their own. A learned potential cooled each from a melt, at 10 K/ps from 1,900 to 700 K, at no pressure. r²SCAN relaxed the cells to zero pressure, though a cube keeps a shear stress of about 1 GPa, and aged them: it put a vacancy (neutral, and +2) or a proton at each O, or a hydride beside each metal atom, relaxed, undid that and relaxed again, and kept any form that was over 0.04 eV lower with no O–O or metal–metal bond. A wider search can still find lower ones. A sputtered or ALD film isn't made so, and its structure may differ.", "known_errors": "An initial-state shift can have the wrong sign beside a defect: in our first 450 or so defects, r²SCAN's hole added 0.4 to 1.0 eV at a hydroxyl, and took 0.3 to 1.0 eV from a metal with trapped electrons, 0.2 ± 0.1 from a hydride's metal and 0.1 ± 0.2 from an O beside a vacancy. Beside a charged defect that was alone, with no free carriers, the shifts would be roughly 0.2 eV higher for each positive charge and lower for each negative one, which can be 100% of them, and that isn't added. The few drawn atoms leave the zero of the shifts with a hole unsure by about 0.04 eV, or 8% of a shift of 0.5 eV. In five defects' cells, a cutoff of 600 eV or four k-points moved r²SCAN's shifts by at most 0.01 eV, or 2% of their mean size. Between gases, such shifts were within about 5% of those of PySCF with all electrons, though each metal had only two or three gases. No larger cell was tried, and no second code has repeated a film.", "lab_check": "Against hydroxyls' measured O 1s shifts in eight crystalline hydroxides and oxyhydroxides, r²SCAN's were 14% (0.16 eV) off on average, mostly too small, which passes our bar of 25%. LAK's and HSE06's were 12% off. In amorphous InGaZnO₄, ZnGa₂O₄ and ZnAl₂O₄, seven separations of O 1s from a metal's line, less the same in that metal's own oxide, were 92% (0.23 eV) off in r²SCAN, which misses that bar, though the sources themselves scatter by 0.1 to 0.3 eV. The shifts of metal–metal bonds in GaSe and InSe had the right sign and were 33% too small, but are too few for a test. No shift at a vacancy or a hydride was checked.", "series": "XPS shifts: perfect cells of amorphous In–Ga oxide (In:Ga = 1:2)", "cell": {"name": "cell 4", "atoms": "In24 Ga48 O108", "side_Å": 13.1, "film's_density_g/cm³": 5.82}, "atoms": [{"line": "In 3d of atom 8", "neighbours": "O at 2.07, 2.09, 2.15, 2.20 and 2.23 Å; nearest metal Ga at 3.18 Å", "initial-state_shift_in_r²SCAN_eV": 0.05, "shift_with_the_hole_eV": {"r²SCAN": 0.0, "LAK": 0.02, "HSE06": 0.01}}, {"line": "In 3d of atom 23", "neighbours": "O at 2.05, 2.11, 2.12, 2.19, 2.20 and 2.38 Å; nearest metal In at 3.07 Å", "initial-state_shift_in_r²SCAN_eV": -0.43, "shift_with_the_hole_eV": {"r²SCAN": -0.38, "LAK": -0.4, "HSE06": -0.39}}, {"line": "Ga 2p of atom 49", "neighbours": "O at 1.81, 1.84, 1.85 and 1.89 Å; nearest metal Ga at 2.91 Å", "initial-state_shift_in_r²SCAN_eV": -0.26, "shift_with_the_hole_eV": {"r²SCAN": -0.24, "LAK": -0.26, "HSE06": -0.24}}, {"line": "Ga 2p of atom 54", "neighbours": "O at 1.84, 1.85, 1.88, 1.95 and 2.07 Å; nearest metal Ga at 2.84 Å", "initial-state_shift_in_r²SCAN_eV": -0.18, "shift_with_the_hole_eV": {"r²SCAN": -0.21, "LAK": -0.19, "HSE06": -0.2}}, {"line": "O 1s of atom 79", "neighbours_(and_how_many_O_each_metal_has)": "Ga at 1.89 Å (5 O), In at 2.11 Å (5 O), In at 2.14 Å (5 O), In at 2.36 Å (6 O)", "initial-state_shift_in_r²SCAN_eV": 0.03, "shift_with_the_hole_eV": {"r²SCAN": -0.11, "LAK": -0.14, "HSE06": -0.12}}, {"line": "O 1s of atom 100", "neighbours_(and_how_many_O_each_metal_has)": "Ga at 1.83 Å (4 O), In at 2.10 Å (5 O), In at 2.26 Å (5 O)", "initial-state_shift_in_r²SCAN_eV": 0.24, "shift_with_the_hole_eV": {"r²SCAN": 0.15, "LAK": 0.17, "HSE06": 0.16}}, {"line": "O 1s of atom 107", "neighbours_(and_how_many_O_each_metal_has)": "Ga at 1.84 Å (5 O), Ga at 1.90 Å (5 O), In at 2.12 Å (6 O)", "initial-state_shift_in_r²SCAN_eV": -0.38, "shift_with_the_hole_eV": {"r²SCAN": -0.26, "LAK": -0.27, "HSE06": -0.28}}, {"line": "O 1s of atom 129", "neighbours_(and_how_many_O_each_metal_has)": "Ga at 1.83 Å (4 O), Ga at 1.89 Å (4 O), In at 2.16 Å (4 O)", "initial-state_shift_in_r²SCAN_eV": 0.65, "shift_with_the_hole_eV": {"r²SCAN": 0.74, "LAK": 0.76, "HSE06": 0.78}}, {"line": "O 1s of atom 160", "neighbours_(and_how_many_O_each_metal_has)": "Ga at 1.88 Å (5 O), In at 2.11 Å (6 O), In at 2.14 Å (6 O), In at 2.43 Å (6 O)", "initial-state_shift_in_r²SCAN_eV": 0.02, "shift_with_the_hole_eV": {"r²SCAN": -0.04, "LAK": -0.05, "HSE06": -0.05}}, {"line": "O 1s of atom 172", "neighbours_(and_how_many_O_each_metal_has)": "Ga at 1.79 Å (4 O), Ga at 1.87 Å (4 O), Ga at 2.08 Å (5 O)", "initial-state_shift_in_r²SCAN_eV": -0.64, "shift_with_the_hole_eV": {"r²SCAN": -0.37, "LAK": -0.37, "HSE06": -0.39}}, {"line": "O 1s of atom 174", "neighbours_(and_how_many_O_each_metal_has)": "Ga at 1.86 Å (4 O), In at 2.09 Å (5 O), Ga at 2.12 Å (5 O), In at 2.26 Å (6 O)", "initial-state_shift_in_r²SCAN_eV": -0.2, "shift_with_the_hole_eV": {"r²SCAN": -0.16, "LAK": -0.18, "HSE06": -0.16}}, {"line": "O 1s of atom 179", "neighbours_(and_how_many_O_each_metal_has)": "Ga at 1.93 Å (5 O), Ga at 2.04 Å (5 O), In at 2.28 Å (6 O), In at 2.32 Å (6 O)", "initial-state_shift_in_r²SCAN_eV": 0.6, "shift_with_the_hole_eV": {"r²SCAN": 0.38, "LAK": 0.41, "HSE06": 0.39}}], "initial-state_shifts_of_all_its_atoms_in_r²SCAN_eV": {"In": {"atoms": 24, "standard_deviation": 0.26, "least": -0.58, "most": 0.53, "mean_by_neighbours,_where_three_or_more_have_them": {"the 10 with 5 O": 0.05, "the 13 with 6 O": -0.07}}, "Ga": {"atoms": 48, "standard_deviation": 0.27, "least": -0.67, "most": 0.59, "mean_by_neighbours,_where_three_or_more_have_them": {"the 26 with 4 O": 0.04, "the 19 with 5 O": -0.01, "the 3 with 6 O": -0.29}}, "O": {"atoms": 108, "standard_deviation": 0.37, "least": -0.96, "most": 0.87, "mean_by_neighbours,_where_three_or_more_have_them": {"the 29 with Ga3": 0.16, "the 15 with In2Ga": -0.12, "the 14 with In2Ga2": 0.12, "the 7 with In3Ga": 0.13, "the 33 with InGa2": -0.07, "the 4 with InGa3": -0.12}}}, "mean_binding_energy_of_O_1s_less_a_metal_line's,_less_the_same_in_its_crystalline_oxide_eV": {"In 3d, against In₂O₃": {"r²SCAN": 0.13, "LAK": 0.16, "HSE06": 0.12}, "Ga 2p, against β-Ga₂O₃": {"r²SCAN": -0.31, "LAK": -0.28, "HSE06": -0.29}}, "mean_seconds_for_one_hole_on_16_vCPUs,_with_the_last_two_starting_from_r²SCAN's_orbitals": {"the start in PBEsol": 299, "r²SCAN": 474, "LAK": 641, "HSE06": 3103}, "run_times": ["r²SCAN ground state, with core levels and field gradients, in VASP (180 atoms): 738 s on 16 vCPUs (AMD EPYC).", "single points with a core hole in r²SCAN, then LAK, then HSE06, in VASP, 12 runs (180 atoms): 3,096 to 5,880 s each on 16 vCPUs (AMD EPYC, Intel Xeon).", "LAK ground state, with core levels and field gradients, in VASP (180 atoms): 792 s on 16 vCPUs (Intel Xeon).", "HSE06 ground state, with core levels and field gradients, in VASP (180 atoms): 3,803 s on 16 vCPUs (Intel Xeon)."]}